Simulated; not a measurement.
{"formula": "La2Rh4Ga3Al", "space_group": "P-4m2", "property": "relaxed structure and formation energy", "method": {"name": "r²SCAN", "program": "dft", "known_error": "On alloys and other crystals with few anions or none in our tests, it missed measured formation enthalpies by 0.05 eV per atom and volumes by 1.5% on average. Its competing phases and elements may have used any of our builds. Put on one zero, their energies agreed within 0.13 meV per atom in nine of ten, but about one magnetic run in fifty ended in another state."}, "notes": ["A learned potential took the relaxation's first steps, and DFT finished it. No distortion of lower symmetry was looked for, except any that an order of spins or orbitals brings, so the crystal may be unstable against one.", "The hull is built from a list of measured and predicted phases of these elements, in the same method. Most of those were relaxed by a learned potential and then loosely by DFT, which in a few left the potential's cell as it was.", "In our tests the cohesive energies of 22 transition metals missed by 0.4 eV per atom on average, and a compound carries its elements' errors in proportion.", "The states at the Fermi level are averaged over about 0.1 eV.", "A label such as Rh1 counts that element's sites, in the structure's order.", "The formation energy is relative to double hcp La, fcc Rh, α-Ga and fcc Al.", "Our list of phases has no other structure of this formula, so none was compared."], "values": {"formation_energy_eV_per_atom": -0.904, "energy_above_hull_meV_per_atom": 44, "cohesive_energy_eV_per_atom": 5.08, "band_gap_eV": 0.0, "states_at_fermi_level_per_eV_per_atom": 0.45, "unenhanced_sommerfeld_coefficient_mJ_per_K2_per_mol_of_atoms": 1.06, "density_g_per_cm3": 8.17, "volume_Å3_per_atom": 18.81, "magnetic_order": "none", "dimensions_of_bonding": 3, "is_polar": false, "nearest_neighbours_Å": {"Rh–Ga": 2.48, "Rh–Al": 2.51, "La–Rh": 3.24}, "neighbours": {"La": "8 Rh (4 at 3.24 and 4 at 3.34 Å), 6 Ga (4 at 3.27 and 2 at 3.42 Å) and 2 Al at 3.42 Å", "Rh1 and Rh2": "4 Ga at 2.48 Å, 4 Rh at 3.05 Å and 4 La at 3.24 Å [distorted cuboctahedron]", "Rh3": "3 Ga (2 at 2.51 and 1 at 2.53 Å), 2 Al at 2.51 Å and 4 La at 3.34 Å", "Ga1": "4 Rh at 2.51 Å, 4 Al at 3.05 Å and 4 La at 3.42 Å", "Ga2": "5 Rh (4 at 2.48 and 1 at 2.53 Å) and 4 La at 3.27 Å", "Al": "4 Rh at 2.51 Å, 4 Ga at 3.05 Å and 4 La at 3.42 Å"}, "shortest_distances_of_other_pairs_Å": {"Ga–Ga": 3.92}, "lowest_mixture_of_other_formulas": [{"formula": "LaRh2Ga2", "space_group": "I4/mmm", "share_of_atoms": 0.5, "formation_energy_eV_per_atom": -0.9, "structure_is_from": "OQMD"}, {"formula": "LaRhGa", "space_group": "Pnma", "share_of_atoms": 0.3, "formation_energy_eV_per_atom": -0.883, "structure_is_by_analogy": true}, {"formula": "RhAl", "space_group": "Pm-3m", "share_of_atoms": 0.2, "formation_energy_eV_per_atom": -1.167, "structure_is_from": "the Materials Project"}], "energy_above_that_mixture_meV_per_atom": 44}, "structure": {"cell": {"a": 4.311, "c": 10.123}, "sites": [["La", "2g", 0, 0.5, 0.2383], ["Rh", "1a", 0, 0, 0], ["Rh", "1b", 0.5, 0.5, 0], ["Rh", "2g", 0, 0.5, 0.6277], ["Ga", "1c", 0.5, 0.5, 0.5], ["Ga", "2g", 0, 0.5, 0.8779], ["Al", "1d", 0, 0, 0.5]], "relaxed_in": "r²SCAN", "before_relaxation": {"source": "a calculated one from the Alexandria database", "space_group": "P-4m2", "cell": {"a": 4.339, "c": 10.176}, "sites": [["La", "2g", 0, 0.5, 0.2377], ["Rh", "1a", 0, 0, 0], ["Rh", "1b", 0.5, 0.5, 0], ["Rh", "2g", 0, 0.5, 0.6273], ["Ga", "1c", 0.5, 0.5, 0.5], ["Ga", "2g", 0, 0.5, 0.8757], ["Al", "1d", 0, 0, 0.5]]}}, "notes_on_the_results": {"notes": ["No lower state came from starting with parallel or opposed spins."]}, "run_times": {"relaxation_and_ground_state": ["The learned potential PET-MAD, first guess at the structure, which DFT may not use (10 atoms): 10 s on 4 vCPUs (AMD EPYC).", "r²SCAN single point, 8 runs (10 atoms): from 12 s (192 k-points, light settings) to 34 s (192 k-points, spin-polarised, light settings) on 4 vCPUs (AMD EPYC), summing to 2.9 min.", "r²SCAN single point, 4 runs (20 atoms, spin-polarised, light settings): from 18 s (98 k-points) to 30 s (96 k-points) on 16 vCPUs (AMD EPYC), summing to 91 s.", "r²SCAN relaxation (10 atoms, 196 k-points, 5 steps): 28 s on 4 vCPUs (AMD EPYC).", "r²SCAN single point with band energies (10 atoms, 256 k-points, bands at 126 k-points): 13 s on 16 vCPUs (AMD EPYC).", "Together these used 42 vCPU-minutes."]}}